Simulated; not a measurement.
{"formula": "BaIn2Sn3", "space_group": "C2/m", "property": "Mössbauer parameters", "of": {"nucleus": "119Sn"}, "method": {"name": "r²SCAN", "program": "dft", "known_error": "In our tests its isomer shifts missed 27 measured ones by 0.12 mm/s on average, and its splittings were typically a quarter off, and too large for tin(II)."}, "notes": ["The parameters are for atoms at rest. Velocities are for the γ ray of 23.87 keV. The splitting has the sign of eQVzz, for the excited level's tabulated quadrupole moment Q of −132 mb (Stone, IAEA, INDC(NDS)-0833, 2021). A site's number counts its element's sites in the structure's order.", "The isomer shift is against CaSnO₃ or SnO₂, from the density at the nucleus by a straight line that is fitted to the measured shifts of 27 sites. How well it ranks similar crystals hasn't been tested.", "Spin–orbit coupling is left out, which can move the gradients at and beside In and Sn. In our tests it moved some heavy elements' by next to nothing, and Bi's in Bi₂Se₃ by over half.", "The remaining notes are on the crystal's structure and ground state.", "r²SCAN puts grey tin, the reference for Sn, about 0.1 eV per atom too far below white tin, the metal (against the real difference in Mehl et al., arXiv:2010.07168). So a metal's formation energy can be about 0.1 eV too high for each Sn atom, as our fit to measured intermetallics also finds, with a wide scatter. That changes its energy above the hull only where elemental Sn is a competing phase."], "structure": {"cell": {"a": 18.059, "b": 5.336, "c": 7.844, "beta": 105.46}, "sites": [["Ba", "4i", 0.1188, 0, 0.1863], ["In", "4i", 0.2317, 0, 0.6465], ["In", "4i", 0.4692, 0, 0.1721], ["Sn", "4i", 0.0606, 0, 0.6668], ["Sn", "4i", 0.2936, 0, 0.0408], ["Sn", "4i", 0.3634, 0, 0.4595]], "relaxed_in": "r²SCAN", "starting_structure": "a calculated one from the Alexandria database"}, "values": {"sites": {"Sn1": {"isomer_shift_mm_per_s": 2.41, "quadrupole_splitting_mm_per_s": 0.55, "Vzz_1e21_V_per_m2": -6.15, "asymmetry": 0.67, "Vzz_axis": "at 14° to its shortest bond (to Sn)"}, "Sn2": {"isomer_shift_mm_per_s": 2.38, "quadrupole_splitting_mm_per_s": 1.05, "Vzz_1e21_V_per_m2": -12.1, "asymmetry": 0.52, "Vzz_axis": "at 78° to its shortest bond (to In)"}, "Sn3": {"isomer_shift_mm_per_s": 2.65, "quadrupole_splitting_mm_per_s": -0.22, "Vzz_1e21_V_per_m2": 2.46, "asymmetry": 0.63, "Vzz_axis": "at 37° to its shortest bond (to In)"}}, "mean_isomer_shift_mm_per_s": 2.48}, "ground_state": {"method": "r²SCAN", "program": "dft", "energy_above_hull_meV_per_atom": 89, "magnetic_order": "none"}, "notes_on_the_results": {"notes": ["At Sn1, a coarser mesh of k-points changes the quadrupole splitting by 0.03 mm/s.", "At Sn3, a coarser mesh of k-points changes the quadrupole splitting by 0.03 mm/s.", "By Löwdin's projections, Sn1's valence shell holds 1.46 s and 2.52 p electrons, of which the p orbital along the axis of Vzz holds 0.88 electrons, and the two across it 0.82 each on average; Sn2's valence shell holds 1.45 s and 2.55 p electrons, of which the p orbital along the axis of Vzz holds 0.96 electrons, and the two across it 0.80 each on average; Sn3's valence shell holds 1.54 s and 2.42 p electrons, of which the p orbital along the axis of Vzz holds 0.80 electrons, and the two across it 0.81 each on average. These counts move charge from anions to cations, so they compare only between sites with like neighbours, and to about 0.03 electron. In our tests an imbalance of under 0.2 electron followed the gradient poorly. In a few test crystals an s electron was worth about +3.6 mm/s of shift, and a p electron −0.4."]}, "run_times": {"this_property": ["r²SCAN single point with electric field gradients, 2 runs (12 atoms): 15 s (240 k-points) and 27 s (576 k-points) on 16 vCPUs (AMD EPYC).", "r²SCAN single point (12 atoms, 240 k-points): 25 s on 16 vCPUs (AMD EPYC).", "Together these used 18 vCPU-minutes."]}}